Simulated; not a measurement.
{"formula": "CrCuGa2", "space_group": "P4/mmm", "property": "optical response and colour of a metal", "method": {"name": "r²SCAN", "program": "dft", "known_error": "In our tests on 21 metals, its reflectance near 633 nm missed the measured one by 4 percentage points in the median, but by 19 to 28 in copper, TiN and AuAl₂, and in an earlier test by 38 in VN."}, "notes": ["The spectrum is that of independent particles, without local fields or spin–orbit coupling. The free electrons' damping isn't calculated, but taken as 0.1 eV. The transitions between bands are smeared by 0.1 eV, and their lifetimes, which would smooth peaks and dips, are left out.", "A reflectance is a flat surface's at normal incidence, and the colour is that of its mirror reflection in daylight. They and ε are means over polarisations. The film is free-standing and has that mean ε, and the sunlight is AM1.5G. The sphere is far smaller than the wavelength, and a value for a range is a mean over photon energy. The dip is the lowest clear local minimum from 390 to 750 nm, and its place is only rough.", "The lowest plasmon is taken as the first energy at which ε₁ rises through zero with an ε₂ under 2, or under 5 if that zero is sharp. The strongest peak of energy loss can lie far higher. Over 8 eV ε₁ often grazes zero, so the plasmon can be many eV wide, and another zero could have counted. Its energy hasn't been tested against measurement.", "The remaining notes are on the crystal's structure and ground state.", "r²SCAN puts the magnetic metals Cr, Fe and Co too low in energy beside many of their compounds, so one that has been made can seem unstable, most of all where that element is among its competing phases.", "r²SCAN can give a metal moments that are too large, or that the real one lacks, and can choose the wrong order."], "caution": "Some of these results are doubtful; see the notes after them.", "values": {"unscreened_plasma_energy_of_free_electrons_eV": 4.27, "polarisation_of_plasmon_and_onset": "across c", "lowest_plasmon_eV": 15.3, "interband_onset_eV": null, "reflectance_percent": {"450 nm": 58, "550 nm": 58, "633 nm": 54, "650 nm": 53}, "permittivity_at_633_nm": {"ε1": 13, "ε2": 27}, "dip_in_reflectance": {"wavelength_nm": 720, "reflectance_percent": 52}, "interband_ε2": {"0.5 eV": 20, "0.75 eV": 24, "1 eV": 23, "1.25 eV": 32, "1.5 eV": 23, "2 eV": 28, "3 eV": 18, "5 eV": 9.6}, "colour_CIELAB": {"L*": 81, "a*": -2, "b*": 0, "C*": 2}, "sunlight_absorbed_by_an_opaque_piece_percent": 44, "daylight_through_a_10_nm_film_percent": 15, "width_of_hyperbolic_range_eV": null, "absorption_of_a_small_sphere_in_water_um2_per_um3": {"400 to 700 nm": 11, "700 to 1350 nm": 4.4}, "mean_interband_ε2_from_800_to_2500_nm": 25}, "structure": {"cell": {"a": 3.859, "c": 3.699}, "sites": [["Cr", "1a", 0, 0, 0], ["Cu", "1c", 0.5, 0.5, 0], ["Ga", "2e", 0, 0.5, 0.5]], "relaxed_in": "r²SCAN", "starting_structure": "a calculated one from the Alexandria database"}, "ground_state": {"method": "r²SCAN", "program": "dft", "energy_above_hull_meV_per_atom": 49, "magnetic_order": "antiferromagnetic"}, "notes_on_the_results": {"notes": ["The free electrons' plasma energy is 4.27 eV (4.4 across c and 4.0 along c). The plasmon is given for light polarised across c, where the crystal conducts best. That polarisation's ε₁ first rises through zero at 0.86 eV, but with an ε₂ of 23 that is too damped to count as a plasmon. The lowest zero that is sharp, or has little loss, is the plasmon at 15.30 eV.", "Up to 8 eV, the mean ε₂ of the transitions between bands has local peaks of 32 at 1.2 eV and 31 at 2.2 eV. For light polarised across c, the ε₂ of the transitions between bands is already over 1 at 0.3 eV, the lowest energy that is looked at, so no onset is given. A clear window, in which it stays under 1 just above the plasmon, is looked for only where the plasmon lies under 5 eV.", "At 633 nm, depending on the polarisation, it reflects 53% across c and 55% along c, a contrast of 2 points.", "The absorption of a small sphere of it in water has no strong, clear peak between 0.5 and 5 eV, but rises to 55 μm² per μm³ by 5 eV. The sphere's plasmon needs ε₁ near −3.5 and a small ε₂.", "From 2.19 eV to 2.53 eV, ε₁ is negative for one polarisation and positive for another, and that is the widest of several such stretches. But to count as hyperbolic it has to be larger in size than ε₂ in both, and no such range is 0.05 eV wide. Within that stretch it comes nearest at 2.28 eV, where ε is 3.6 + 27i across c and 2.7 + 30i along c.", "r²SCAN puts the filled d bands of Cu too high, so any transitions from them begin too low, in a true metal by some tenths of an eV. These are the figures of the magnetic order that is given, and can change much with that order. The plasma energy and colour can be far off if the moments are false. Its magnetic order, with its orbitals, has less symmetry than the structure, and so adds to any difference between polarisations. Domains, or warmth, would average that part out.", "The order of its spins splits polarisations that the structure makes alike, so its contrast between polarisations and any hyperbolic range may owe something to that order, and aren't given as values.", "The remaining notes are on the crystal's structure and ground state.", "In its magnetic order, a distortion strains the crystal by up to 0.3%, which is averaged out in the structure that is given."]}, "run_times": {"this_property": ["r²SCAN single point with independent-particle optics (8 atoms, 2,000 k-points, 106 bands, k·p interpolation between the k-points, spin-polarised): 2.1 min on 16 vCPUs (Intel Xeon)."]}}